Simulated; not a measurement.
{"step": "CH3CH(CH)O* → CH3CHCH* + O*", "face": "C54-TiSi₂(131)", "about": "Part of a network of reactions for the thermal atomic layer deposition of TiSi2 on itself. The slab was cut from the crystal at rev-vdW-DF2's lattice (a = 4.805, b = 8.267, c = 8.541 Å), and is 7.5 Å thick, with its lowest 50% of atoms held and Si and Ti outermost. In rev-vdW-DF2 its surface energy is 10% above that of the lowest face that was tried, (111), at chemical potentials midway between those of the film's equilibria with its two neighbouring solids. In rev-vdW-DF2's tests of this slab with Cl, CO and an adatom, a finer k-mesh than the energies' moved an energy of adsorption by up to 0.01 eV (0.8%), a wider cell (where the site was the same) by 0.008 eV (0.5%), and more held layers by 0.01 eV (0.7%), where the percentages are of those energies' mean size. By rev-vdW-DF2's static energies this ending would take up more Si even at the film's Si-poor limit, so a lone fragment here binds to a face that would probably be partly covered. The film is taken to be this form of the crystal, though it may grow in another, or be amorphous.", "method": "Plane-wave PAW DFT in our DFT code. rev-vdW-DF2 made the structures and vibrations, from starts that learned potentials proposed, and r²SCAN+rVV10, optB88-vdW and RPBE are single points on those structures. optB88-vdW is close kin to rev-vdW-DF2, so their agreement shows little, and RPBE has no dispersion, so it binds large fragments too weakly. A star marks what is adsorbed. Each fragment is alone in its cell on a clean face, where a film that grows is crowded and rough. Energies are electronic, with no zero-point energy unless they say so. The slab is Ti24Si48, with its lowest 36 atoms held, in a cell of 1.11 nm² by 25 Å, with a dipole correction. Its k-mesh is 2×2 shifted for structures and 3×3 shifted for energies, which are extrapolated from a Gaussian smearing of 0.2 eV. Each energy had a search for lower electronic states. rev-vdW-DF2's also tested for a magnet, and the other methods have spin only where it found one. Wavenumbers are with the slab held still, so by the reduced mass the stretch of a bond to one of its atoms is too low, by up to about half where that atom is much the lighter. Reactants and products are each at their lowest found, and apart, from runs that aren't among those timed here. Atoms count as bonded within 1.22 times the sum of their covalent radii plus 0.1 Å, and hollows of different stacking aren't told apart.", "search": "The learned potential PET-MAD began 18 scans and 40 guesses with the bonds half made, and refined the lowest, which it also tried at 24 other places. Another learned potential climbed from 32 copies of the lowest tops. DFT tried 4 of the lowest paths, and a lower one may exist. Moves between sites and conformers are taken to be faster than the step. One calculator jumped between all these structures, which is the likely cause of any warning on its trajectory's energy.", "known_errors": ["Against 15 barriers of small molecules on Ru, Rh, Ir and NiAl, derived from measurements (three are those of functionals that match molecular beams, one of them RPBE), the mean absolute error was 0.41 eV (46% of the mean size) in rev-vdW-DF2, 0.50 (55%) in r²SCAN+rVV10, 0.35 (39%) in optB88-vdW and 0.16 (18%) in RPBE. On average rev-vdW-DF2 put the 7 from the gas 0.56 eV (77%) too low, the 5 splittings on the surface 0.29 eV (31%) too low and the 3 recombinations 0.28 eV (22%) too high. In rev-vdW-DF2, 29 differences between them of over 0.2 eV (0.87 on average) were 58% off, and 86% had the right sign. So rev-vdW-DF2 missed our pass mark (0.2 eV and 25%, with differences under 50% off and 85% right in sign). RPBE met it. Trends between faces are barely tested. No measured case had a halogen, a precursor or a large ligand, or was on Mo or a silicide.", "A random 162 steps were searched again on PET-MAD alone, about three times as hard and from another seed. In rev-vdW-DF2 its top was over 0.1 eV lower (about 14% of a typical barrier) in 24, and that much higher in 11. Only 10 of the lower ones were converged saddles that lead to the products, and those were at most 0.5 eV lower.", "As a test of the program alone, VASP made r²SCAN+rVV10 single points on the same structures for 1099 steps of smaller fragments without spin. Its barriers differed from our DFT code's by a mean 0.004 eV (0.6% of their mean size), and by at most 0.03."], "outcome": "The top is a saddle that was converged on DFT's forces, with a negative curvature along its mode. DFT relaxations from its two sides gave the structures before and after it. Those could stop at 0.05 eV/Å, so either may be a shelf and no true minimum.", "top_above_the_reactants_eV": {"rev-vdW-DF2": 0.68, "r²SCAN+rVV10": 0.78, "optB88-vdW": 0.64, "RPBE": 0.69, "range": "0.14 eV, 20% of their mean size (0.14 eV without RPBE)"}, "reaction_energy_eV": {"rev-vdW-DF2": -1.42, "r²SCAN+rVV10": -1.52, "optB88-vdW": -1.42, "RPBE": -1.13, "range": "0.39 eV, 28% of their mean size (0.10 eV without RPBE)", "signs": "agree"}, "rates": {"about": "By transition-state theory, at kT/h over the highest in free energy of the top and the two sides, with no tunnelling, diffusion or count of equivalent paths. Where two fragments meet, a constant is per site, and is to be multiplied by both coverages. The adsorbate's atoms vibrate harmonically on a rigid slab, with imaginary modes and those under 50 cm⁻¹ raised to that, which understates the entropy of what is loosely bound.", "°C": [200, 300, 400], "forward": {"rev-vdW-DF2_zero_point_change_to_the_top_eV": -0.05, "rev-vdW-DF2_prefactor_over_the_top_at_300_°C_per_s": "1.3e+13", "log10_rate_constant_per_s": {"rev-vdW-DF2": [6.3, 7.6, 8.4], "r²SCAN+rVV10": [5.2, 6.6, 7.6], "optB88-vdW": [6.8, 7.9, 8.8], "RPBE": [6.2, 7.4, 8.3], "range": [1.6, 1.3, 1.2], "range_without_RPBE": [1.6, 1.3, 1.2]}}, "backward": {"rev-vdW-DF2_zero_point_change_to_the_top_eV": 0.02, "rev-vdW-DF2_prefactor_over_the_top_at_300_°C_per_s": "4.0e+13", "log10_rate_constant_per_s": {"rev-vdW-DF2": [-9.1, -5.0, -2.2], "r²SCAN+rVV10": [-11.2, -6.8, -3.7], "optB88-vdW": [-8.6, -4.6, -1.9], "RPBE": [-6.1, -2.6, -0.2], "range": [5.1, 4.2, 3.5], "range_without_RPBE": [2.6, 2.2, 1.8]}}}, "in_rev-vdW-DF2": {"apart": {"CH3CH(CH)O*": "C to 1 Si and 2 Ti; H to 1 Ti; C to 1 Ti; O to 1 Ti", "CH3CHCH*": "C to 1 Si and 2 Ti; H to 1 Ti (×2); C to 1 Ti (×2)", "O*": "O to 1 Si and 2 Ti"}, "along_the_path": {"before": {"eV_against_the_top_on_the_structures_mesh": -0.69, "parting_C3–O9_Å": 1.43, "bonded": "C to 1 Si and 2 Ti; H to 1 Ti; C to 1 Ti; O to 1 Ti"}, "top": {"eV_against_the_top_on_the_structures_mesh": 0.0, "parting_C3–O9_Å": 2.07, "bonded": "C to 1 Si and 2 Ti; H to 1 Ti; C to 1 Ti; O to 1 Ti"}, "after": {"eV_against_the_top_on_the_structures_mesh": -1.31, "parting_C3–O9_Å": 2.99, "bonded": "C to 1 Si and 2 Ti; H to 1 Ti; C to 1 Ti; O to 1 Si and 1 Ti"}}, "at_the_top": {"bonds_to_the_slab_Å": {"C1–Si(s)": [1.88], "C1–Ti(s)": [2.27, 2.39], "H2–Ti(s)": [2.02], "C3–Ti(s)": [2.53], "O9–Ti(s)": [1.72]}, "own_bonds_Å": {"C1–H2": 1.13, "C1–C3": 1.42, "C3–H4": 1.09, "C3–C5": 1.5, "C5–H6": 1.1, "C5–H7": 1.09, "C5–H8": 1.1}, "bader_charge_e": -1.67, "bader_charges_e": {"C1": -1.05, "H2": -0.01, "C3": 0.07, "H4": 0.06, "C5": 0.05, "H6": 0.02, "H7": 0.04, "H8": 0.02, "O9": -0.87}, "work_function_eV": {"clean": 4.38, "with_it": 4.2}, "d_band_centre_of_the_bonded_atoms_when_clean_eV": 1.09, "largest_move_of_a_slab_atom_Å": 0.3, "wavenumbers_cm-1": "259i 73 120 139 195 251 300 325 426 630 713 724 893 939 1013 1080 1211 1328 1348 1397 1420 1438 2601 2928 3000 3048 3061", "structure_Å": "C1 0.00 0.00 1.16; H2 -0.31 -1.06 1.38; C3 -0.26 0.83 2.28; H4 0.34 1.74 2.39; C5 -0.84 0.25 3.53; H6 -1.63 -0.48 3.29; H7 -1.26 1.04 4.16; H8 -0.04 -0.26 4.08; O9 -1.94 1.95 1.84; Ti(s) -0.49 -1.33 -0.62; Ti(s) -1.48 1.62 0.21; Si(s) 1.30 0.51 -0.10"}}, "run_times": ["a search for a fragment's poses with the learned potential PET-MAD (81 atoms): 483 s on 16 vCPUs (AMD EPYC).", "a search for a step's saddles with the learned potential PET-MAD (81 atoms): 1,043 s on 16 vCPUs (AMD EPYC).", "rev-vdW-DF2 search for a saddle and its ends in our DFT code, with the learned potential PET-MAD choosing the steps, 2 runs (81 atoms): 1,242 to 1,316 s each on 16 vCPUs (Intel Xeon).", "rev-vdW-DF2 relaxation of a slab in our DFT code (72 atoms): 31 s on 16 vCPUs (AMD EPYC).", "rev-vdW-DF2 single point on a slab in our DFT code, with a search for lower electronic states, 3 runs (72 to 81 atoms): 14 to 704 s each on 16 vCPUs (AMD EPYC).", "r²SCAN+rVV10 single point on a slab in our DFT code, with a search for lower electronic states, 2 runs (72 to 81 atoms): 104 to 115 s each on 16 vCPUs (AMD EPYC).", "optB88-vdW single point on a slab in our DFT code, with a search for lower electronic states, 2 runs (72 to 81 atoms): 31 to 89 s each on 16 vCPUs (AMD EPYC, Intel Xeon).", "RPBE single point on a slab in our DFT code, with a search for lower electronic states, 2 runs (72 to 81 atoms): 29 to 40 s each on 16 vCPUs (AMD EPYC, Intel Xeon).", "searches for saddles and their ends with a learned potential, and not DFT (81 atoms): 12 s on one shared H100.", "rev-vdW-DF2 force constants of an adsorbate by finite differences in our DFT code, 2 runs (81 atoms): 659 to 918 s each on 16 vCPUs (Intel Xeon)."]}